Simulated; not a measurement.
{"formula": "Mg17In12", "space_group": "I-43m", "property": "electric field gradients and quadrupole couplings", "method": {"name": "r²SCAN", "program": "dft", "known_error": "In our tests on 74 crystals, 83 quadrupole couplings of various elements lay typically 10% from the measured ones, and within 25% four times in five, though small ones can be far off."}, "notes": ["The gradients are for atoms at rest. Vzz is the tensor's principal value of largest size. A coupling is the size of eQVzz/h, for the isotope's tabulated quadrupole moment Q (Stone, IAEA, INDC(NDS)-0833, 2021). A site's number counts its element's sites in the structure's order.", "Spin–orbit coupling is left out, which can move the gradients at and beside In. In our tests it moved some heavy elements' by next to nothing, and Bi's in Bi₂Se₃ by over half."], "caution": "Some of these results are doubtful; see the notes after them.", "values": {"sites": {"Mg1": {"Vzz_1e21_V_per_m2": 0.0}, "Mg2": {"Vzz_1e21_V_per_m2": 0.13, "asymmetry": 0.0, "isotope": "25Mg", "quadrupole_coupling_size_MHz": 0.642, "highest_NQR_line_MHz": 0.192}, "Mg3": {"Vzz_1e21_V_per_m2": 0.5, "asymmetry": 0.84, "isotope": "25Mg", "quadrupole_coupling_size_MHz": 2.42, "highest_NQR_line_MHz": 0.657}, "In": {"Vzz_1e21_V_per_m2": 3.54, "asymmetry": 0.22, "Vzz_axis": "at 28° to its shortest bond (to In)", "isotope": "115In", "quadrupole_coupling_size_MHz": 66.1, "highest_NQR_line_MHz": 11.0}}}, "structure": {"cell": {"a": 11.034}, "sites": [["Mg", "2a", 0, 0, 0], ["Mg", "8c", 0.1682, 0.1682, 0.1682], ["Mg", "24g", 0.1428, 0.1428, 0.4544], ["In", "24g", 0.094, 0.094, 0.711]], "relaxed_in": "r²SCAN", "starting_structure": "a calculated one from the Alexandria database"}, "ground_state": {"method": "r²SCAN", "program": "dft", "energy_above_hull_meV_per_atom": 47, "magnetic_order": "none"}, "notes_on_the_results": {"notes": ["By Löwdin's projections, In's p orbital along the axis of Vzz holds 0.84 electrons, and the two across it 1.11 each on average. These counts move charge from anions to cations, so they compare only between sites with like neighbours, and to about 0.03 electron. In our tests such counts followed large changes of a gradient, but not always those of about 10%.", "At Mg2 and Mg3, a coarser mesh of k-points may change the gradient by up to a quarter, or by 0.04 × 10²¹ V/m² where it is small.", "Where the asymmetry is near 1, Vzz's sign and axis say little."]}, "run_times": {"this_property": ["r²SCAN single point with electric field gradients, 2 runs (29 atoms): 17 s (5×5×5 k-mesh) and 30 s (6×6×6 k-mesh) on 16 vCPUs (Intel Xeon).", "r²SCAN single point (29 atoms, 6×6×6 k-mesh): 64 s on 16 vCPUs (Intel Xeon).", "Together these used 30 vCPU-minutes."]}}